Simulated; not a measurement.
{"formula": "TaMnRuGa", "space_group": "F-43m", "property": "magnetic ground state among collinear orders", "method": {"name": "r²SCAN", "program": "dft", "known_error": "On metals of V to Ni other than oxides and halides in our tests, it told rightly whether a magnet has a net moment or is an antiferromagnet in 82 of 96, made strong magnets' net moments 14% too large on average, and gave moments to 13 of 22 that have no magnetic order. Its competing phases and elements may have used any of our builds. Put on one zero, their energies agreed within 0.13 meV per atom in nine of ten, but about one magnetic run in fifty ended in another state."}, "notes": ["The moments are spins alone, and a site's is that within a sphere whose radius is about 0.4 of its atom's shortest bond.", "The values with spin–orbit coupling rest on a further run, with no atom moved and the spins started along c. All the others leave it out.", "Plain r²SCAN's moments in the antiferromagnetic metals that we tested were about right where the measured ones are large, but 1 to 2 μB too high where those are about 2 μB or less. Plain r²SCAN also gives moments, small or large, to many metals that have no magnetic order."], "caution": "Some of these results are doubtful; see the notes after them.", "structure": {"cell": {"a": 6.16}, "sites": [["Ta", "4a", 0, 0, 0], ["Mn", "4c", 0.25, 0.25, 0.25], ["Ru", "4d", 0.75, 0.75, 0.75], ["Ga", "4b", 0.5, 0.5, 0.5]], "relaxed_in": "r²SCAN", "starting_structure": "a calculated one from the Open Quantum Materials Database"}, "values": {"magnetic_order": "antiferromagnetic", "kind_of_order_is_decided_in_this_method": true, "net_moment_μB_per_formula_unit": 0.0, "site_moments_μB": {"Mn": [3.29, -3.29], "Ru": [0.07, -0.07]}, "with_spin_orbit": {"sizes_of_spin_moments_μB": {"Mn": 3.29}}, "without_it_on_the_same_k_points": {"sizes_of_spin_moments_μB": {"Mn": 3.31}}, "list_of_orders": [{"order": "the ground state's order (spins opposed in 2/3 of the Mn–Mn pairs at 4.29 Å and none at 6.07 Å)", "energy_meV_per_magnetic_atom": -29}, {"order": "spins opposed in half of the Mn–Mn pairs at 4.29 Å and all at 6.07 Å (2.4 μB on Mn)", "energy_meV_per_magnetic_atom": -12.4}, {"order": "spins opposed in 2/3 of the Mn–Mn pairs at 4.29 Å and 1/3 at 6.07 Å", "energy_meV_per_magnetic_atom": -2.1}, {"order": "parallel spins (1.3 μB on Mn)", "energy_meV_per_magnetic_atom": 0}]}, "ground_state": {"method": "r²SCAN", "program": "dft", "energy_above_hull_meV_per_atom": 110}, "notes_on_the_results": {"notes": ["By their coarse meshes of k-points, the list's energies can be several meV off.", "Spins are opposed in 2/3 of the Mn–Mn pairs at 4.36 Å and in none at 6.16 Å. The spins form alternating (100) layers, 3.1 Å apart.", "This is the lowest state found from nine collinear starts. The list's distances and energies, per Mn, are from rougher runs with fewer k-points, on the structure relaxed from parallel spins. With the two compared states relaxed and with the full k-points, this state lies 96 meV per Mn below parallel spins. The list leaves out the state without moments, which lies at +132.", "In its magnetic order, a distortion strains the crystal by up to 2.0%, which is averaged out in the structure that is given."]}}